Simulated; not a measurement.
{"material": "amorphous SiO₂/largely crystalline HfO₂ with an oxide layer of 50% Nb and 50% Tm, at 10.9×10¹⁴ cations/cm²", "family": "thinner and thicker dipole layers between amorphous silica and largely crystalline hafnia", "design": {"dopant": "Nb", "codopant": "Tm", "share": 50, "cations": 12}, "added_cations_1e14_per_cm2": {"Nb": 5.44, "Tm": 5.44}, "method": "Learned potentials made this structure. NEP89 quenched the two films, and PET-MAD relaxed them, and then, with every mass set to 25 u, melted the middle of the stack at 5000 K, held it at 3200 K for 4.5 ps, cooled it to 1400 K in 9 ps and then to 100 K, and relaxed it. r²SCAN in our DFT code at 500 eV (PAW, Γ point, dipole correction) then relaxed it for up to 12 steps, towards 0.12 eV/Å. Atoms tagged 0 stayed where the potentials put them, and those tagged 2 moved as one body. The undoped stacks' and crystalline oxides' values were calculated beforehand in our DFT code, with the same PAW files. A threshold shift is the vacuum step of a blank, which is the same stack with a layer of HfO₂, less this stack's. The learned potential is poor for open 4f shells, so it melted Lu in place of Tm, and only the DFT relaxation tells the two apart. There Tm is trivalent, with its 4f electrons held in the core, so their levels are left out of the gap. The blank's layer has as many cations as this one. What HSE06 adds to the blank is taken from a blank with eight. No cell was tested for whether bonds still join the silica to the hafnia.", "check_against_measurements": "At this dose the method failed its check. With La, Al and Y, mean shifts from the blank were 0.37 V off, where predicting no shift gives 0.29, though the three came out in the measured order. From the stack with no layer, which wasn't the check's zero, they were 0.20 V off. The measured values were interpolated or scaled from other doses, and the other elements and quantities are unchecked at this one. No measured shift was compared for Nb. No measured shift was compared for Tm.", "limits": "There is no silicon channel, gate metal or fixed charge, and the layer was put at the interface by hand. The potentials have no explicit long-range electrostatics. PET-MAD's energies favour large dipoles more than r²SCAN's do, so it probably exaggerates differences between layers. The slab's free faces can set its gap. The melt's height is fixed by an assumed volume for each oxide, which the added thickness mostly repeats.", "note": "This is one small glass. Its step scatters from glass to glass by 0.6 to 1.2 V, depending on the layer, so only the mean of many is a prediction. A state's shares are as our DFT code divides it among the atoms, and another division would give other shares.", "caution": "Some of these results are doubtful; see the notes after them.", "zero_of_the_shifts": "The blank only adds HfO₂ to HfO₂, which should shift nothing, yet its vacuum step lies 0.41 ± 0.05 V from that of the stack with no layer, for an unknown cause. So the zero of these shifts is unsure by about that much, and those from the blank were mostly more negative than the measured ones. This layer's mean shift is negative from the blank and positive from the stack with no layer, so the calculation doesn't show which way it moves a threshold.", "threshold_shift_of_all_cells_V": {"mean": -0.107, "standard_error": 0.078, "cells": 128, "mean_from_the_stack_with_no_layer": 0.303}, "r2SCAN": {"vacuum_step_hafnia_less_silica_eV": -2.334, "slab_gap_eV": 2.903, "highest_filled_state_shares": {"O": 0.95, "Si": 0.04, "Hf": 0.0, "Nb": 0.0, "Tm": 0.0}, "lowest_empty_state_shares": {"O": 0.31, "Si": 0.0, "Hf": 0.03, "Nb": 0.65, "Tm": 0.01}, "threshold_shift_V": 0.289, "largest_force_left_eV_per_angstrom": 0.107, "dopants": {"Nb": {"effective_coordination_number": 4.88, "oxygen_bond_angstrom": 1.938, "share_of_its_oxygens_on_Si": 0.12, "share_of_its_oxygens_on_Hf": 0.48}, "Tm": {"effective_coordination_number": 5.05, "oxygen_bond_angstrom": 2.179, "share_of_its_oxygens_on_Si": 0.28, "share_of_its_oxygens_on_Hf": 0.47}}, "Si_O_Si_bridges": 43, "oxygens_on_one_Si": 10, "O_O_bonds": 0}, "structure_from_the_learned_potentials": {"cell_angstrom": [10.5, 10.5, 31.0], "elements": "O O O O Si O O Si O O O Si O O Si O O Si O O O O O O O O O O Si O Si O Si O O Si O Si O O O O Si O Si O O Si O O Si Si Si O O Si O O O O O Si Si O Si Si O Si Si Si O O O O O O O O O O Hf Hf Hf Hf Hf O Hf O O Hf Hf O O O O O O O O Hf O O O Hf Hf O Hf O O Hf Hf O Hf O O Hf O O O O O O Hf O O Hf Hf Hf O O Hf Hf Hf O Hf O O O O O O O O O O O O O O Nb O O O Tm Nb O O O O O Tm O Nb Tm O O Nb Tm O O O O O Tm O Nb O Nb Tm O", "tags": "010000101011000010001100101101100111011101101010101010001111111000110110212121212221211122121222221122121221111222212111122112112111222211111221111111111111111111111111111111111111", "positions_angstrom": [[1.927, 1.31, 7.744], [7.943, 3.038, 18.922], [3.949, 4.829, 5.973], [0.362, 1.265, 5.623], [1.901, 1.433, 6.111], [4.692, 8.739, 5.489], [3.828, 2.863, 15.668], [2.369, 4.428, 6.103], [3.454, 1.792, 10.98], [0.579, 6.617, 7.547], [7.06, 6.858, 15.132], [3.844, 5.479, 12.945], [9.398, 4.539, 7.324], [5.057, 4.369, 8.174], [8.849, 8.543, 6.169], [2.846, 0.21, 5.597], [0.374, 9.669, 12.311], [0.757, 1.27, 8.861], [10.086, 7.746, 5.448], [2.122, 8.178, 5.968], [9.279, 2.705, 21.205], [1.366, 9.641, 14.78], [7.41, 8.107, 5.536], [7.438, 3.297, 8.549], [5.726, 2.657, 10.256], [5.612, 6.641, 6.783], [4.559, 8.072, 9.756], [2.051, 8.293, 10.754], [5.364, 5.053, 6.743], [9.824, 3.774, 11.744], [6.784, 5.987, 13.678], [6.166, 9.104, 7.607], [8.04, 3.655, 7.072], [1.944, 4.024, 11.307], [0.323, 5.097, 9.643], [8.762, 7.855, 9.32], [9.86, 1.13, 8.056], [0.143, 9.052, 13.794], [5.57, 0.669, 12.036], [0.548, 2.552, 9.751], [2.357, 2.89, 5.55], [8.691, 6.276, 9.794], [7.297, 6.496, 10.651], [6.804, 4.389, 6.262], [2.9, 2.939, 12.018], [1.598, 4.3, 7.559], [1.068, 0.051, 9.869], [5.981, 8.136, 6.299], [0.859, 7.379, 16.675], [1.528, 5.65, 5.348], [4.966, 1.285, 10.653], [9.491, 1.085, 6.469], [6.136, 3.896, 9.324], [8.904, 10.156, 6.017], [3.611, 9.394, 7.795], [0.962, 7.053, 6.03], [5.177, 5.971, 13.749], [9.949, 8.58, 10.11], [7.28, 6.647, 12.266], [7.245, 8.059, 10.01], [6.371, 5.231, 10.24], [5.135, 9.966, 13.03], [3.606, 7.947, 11.08], [8.875, 8.168, 7.743], [4.966, 9.235, 8.686], [0.256, 5.11, 8.062], [4.109, 3.916, 12.535], [0.481, 3.867, 10.664], [3.306, 9.262, 6.195], [0.754, 9.261, 10.77], [5.113, 0.155, 9.499], [8.444, 2.309, 6.249], [2.63, 6.578, 25.59], [6.048, 5.348, 21.962], [2.626, 1.329, 25.593], [6.302, 9.149, 13.781], [6.128, 9.018, 25.648], [7.77, 5.324, 20.008], [4.375, 1.369, 23.638], [4.33, 8.11, 19.93], [9.629, 5.207, 24.118], [4.379, 2.622, 25.222], [0.88, 7.871, 25.22], [9.737, 8.008, 18.987], [7.877, 7.871, 25.22], [0.042, 9.593, 17.871], [9.516, 4.261, 19.829], [0.957, 3.573, 20.662], [7.878, 1.371, 23.637], [0.879, 2.621, 25.221], [0.63, 1.682, 21.579], [2.629, 9.019, 25.652], [10.27, 6.156, 19.527], [0.88, 4.093, 23.832], [0.874, 1.37, 23.636], [2.629, 3.77, 25.65], [9.627, 6.575, 25.59], [7.876, 6.621, 23.635], [2.659, 5.401, 21.964], [2.582, 9.461, 20.444], [6.127, 6.578, 25.59], [9.629, 3.767, 25.643], [2.7, 8.014, 21.855], [2.631, 10.457, 24.123], [1.028, 6.728, 21.368], [6.128, 1.329, 25.593], [6.128, 5.208, 24.119], [0.079, 7.471, 13.834], [9.669, 5.677, 21.933], [7.727, 6.61, 21.546], [4.553, 1.414, 21.55], [7.878, 9.344, 23.832], [6.128, 10.458, 24.122], [9.629, 9.015, 25.643], [6.129, 3.769, 25.647], [3.684, 7.144, 18.208], [4.376, 6.619, 23.633], [3.351, 5.571, 16.922], [6.35, 2.517, 21.402], [10.495, 3.226, 18.133], [8.227, 8.191, 20.307], [4.378, 4.092, 23.833], [4.378, 7.87, 25.22], [7.381, 0.481, 19.544], [4.537, 5.534, 19.671], [7.879, 2.622, 25.221], [7.877, 1.252, 21.479], [2.679, 4.369, 20.018], [4.378, 9.342, 23.833], [2.554, 0.498, 21.976], [0.48, 1.097, 18.062], [4.368, 6.73, 21.492], [9.63, 10.457, 24.12], [0.882, 9.344, 23.834], [2.629, 5.207, 24.12], [7.878, 4.094, 23.831], [3.956, 3.124, 20.842], [4.324, 0.11, 20.086], [5.651, 7.546, 17.517], [0.592, 8.505, 20.532], [8.611, 5.052, 17.236], [9.629, 1.325, 25.593], [0.878, 6.618, 23.636], [9.32, 9.706, 14.557], [2.869, 3.329, 18.307], [4.114, 9.003, 12.204], [5.941, 4.863, 17.389], [6.085, 7.826, 21.736], [2.593, 5.635, 13.918], [1.676, 9.017, 16.665], [3.461, 8.398, 16.323], [7.517, 4.606, 13.892], [9.814, 1.952, 15.114], [6.061, 4.051, 19.971], [9.27, 3.397, 16.603], [4.324, 10.483, 14.394], [6.824, 0.118, 16.518], [7.513, 2.672, 16.228], [6.205, 0.052, 21.991], [9.1, 1.236, 17.337], [0.942, 6.022, 14.978], [5.445, 2.447, 18.227], [8.346, 0.678, 15.196], [2.69, 1.204, 14.828], [1.138, 0.733, 19.888], [1.894, 0.659, 16.81], [7.129, 6.331, 16.95], [6.14, 9.248, 20.196], [2.454, 8.851, 18.493], [8.296, 7.614, 17.629], [2.098, 2.191, 13.185], [10.118, 4.353, 15.193], [3.736, 6.44, 11.626], [8.958, 3.246, 13.466], [7.723, 1.433, 13.725], [4.179, 3.883, 17.096], [9.672, 0.308, 21.988], [7.087, 1.619, 17.961], [5.509, 9.02, 15.695], [2.235, 6.348, 19.632]]}, "structure_after_r2SCAN": {"cell_angstrom": [10.5, 10.5, 31.0], "elements": "O O O O Si O O Si O O O Si O O Si O O Si O O O O O O O O O O Si O Si O Si O O Si O Si O O O O Si O Si O O Si O O Si Si Si O O Si O O O O O Si Si O Si Si O Si Si Si O O O O O O O O O O Hf Hf Hf Hf Hf O Hf O O Hf Hf O O O O O O O O Hf O O O Hf Hf O Hf O O Hf Hf O Hf O O Hf O O O O O O Hf O O Hf Hf Hf O O Hf Hf Hf O Hf O O O O O O O O O O O O O O Nb O O O Tm Nb O O O O O Tm O Nb Tm O O Nb Tm O O O O O Tm O Nb O Nb Tm O", "tags": "010000101011000010001100101101100111011101101010101010001111111000110110212121212221211122121222221122121221111222212111122112112111222211111221111111111111111111111111111111111111", "positions_angstrom": [[1.927, 1.31, 7.744], [8.325, 2.764, 18.706], [3.949, 4.829, 5.973], [0.362, 1.265, 5.623], [1.901, 1.433, 6.111], [4.692, 8.739, 5.489], [4.16, 2.613, 15.525], [2.369, 4.428, 6.103], [3.448, 1.768, 10.939], [0.579, 6.617, 7.547], [7.2, 6.836, 15.033], [3.978, 5.425, 12.858], [9.398, 4.539, 7.324], [5.057, 4.369, 8.174], [8.849, 8.543, 6.169], [2.846, 0.21, 5.597], [0.535, 9.534, 12.266], [0.757, 1.27, 8.861], [10.086, 7.746, 5.448], [2.122, 8.178, 5.968], [9.674, 2.379, 21.0], [1.589, 9.404, 14.7], [7.41, 8.107, 5.536], [7.438, 3.297, 8.549], [5.721, 2.639, 10.231], [5.612, 6.641, 6.783], [4.64, 8.006, 9.69], [2.152, 8.248, 10.645], [5.364, 5.053, 6.743], [9.804, 3.826, 11.689], [6.935, 5.898, 13.625], [6.166, 9.104, 7.607], [8.04, 3.655, 7.072], [1.946, 4.004, 11.369], [0.39, 5.105, 9.642], [8.808, 7.814, 9.301], [9.86, 1.13, 8.056], [0.334, 8.864, 13.721], [5.573, 0.661, 12.021], [0.57, 2.536, 9.782], [2.357, 2.89, 5.55], [8.717, 6.202, 9.651], [7.4, 6.415, 10.614], [6.804, 4.389, 6.262], [2.947, 2.911, 12.0], [1.598, 4.3, 7.559], [1.066, 0.023, 9.844], [5.981, 8.136, 6.299], [1.089, 7.149, 16.7], [1.528, 5.65, 5.348], [4.964, 1.275, 10.635], [9.491, 1.085, 6.469], [6.133, 3.885, 9.314], [8.904, 10.156, 6.017], [3.611, 9.394, 7.795], [0.962, 7.053, 6.03], [5.328, 5.943, 13.62], [10.034, 8.468, 10.087], [7.529, 6.472, 12.232], [7.339, 8.008, 10.084], [6.396, 5.2, 10.253], [5.285, 9.85, 12.925], [3.686, 7.872, 10.999], [8.875, 8.168, 7.743], [4.966, 9.235, 8.686], [0.256, 5.11, 8.062], [4.203, 3.858, 12.457], [0.511, 3.875, 10.658], [3.306, 9.262, 6.195], [0.839, 9.187, 10.694], [5.121, 0.132, 9.509], [8.444, 2.309, 6.249], [3.048, 6.316, 25.448], [6.461, 5.068, 21.828], [3.044, 1.066, 25.45], [6.534, 9.068, 13.574], [6.546, 8.756, 25.506], [8.189, 5.005, 19.89], [4.793, 1.106, 23.496], [4.678, 7.837, 19.815], [10.046, 4.944, 23.976], [4.796, 2.359, 25.08], [1.297, 7.608, 25.078], [10.166, 7.663, 18.784], [8.295, 7.608, 25.078], [0.376, 9.341, 17.771], [9.916, 3.941, 19.642], [1.355, 3.291, 20.523], [8.295, 1.108, 23.495], [1.296, 2.358, 25.079], [1.033, 1.409, 21.434], [3.046, 8.756, 25.51], [10.67, 5.818, 19.378], [1.298, 3.83, 23.69], [1.292, 1.107, 23.494], [3.046, 3.507, 25.508], [10.045, 6.312, 25.448], [8.293, 6.358, 23.493], [3.063, 5.123, 21.823], [2.972, 9.182, 20.314], [6.544, 6.315, 25.448], [10.046, 3.504, 25.501], [3.079, 7.736, 21.722], [3.048, 10.194, 23.981], [1.422, 6.444, 21.222], [6.546, 1.066, 25.45], [6.546, 4.945, 23.977], [0.258, 7.283, 13.773], [10.08, 5.423, 21.819], [8.15, 6.319, 21.392], [4.971, 1.126, 21.392], [8.296, 9.081, 23.69], [6.546, 10.195, 23.98], [10.046, 8.752, 25.501], [6.546, 3.506, 25.505], [4.022, 6.877, 18.086], [4.794, 6.356, 23.491], [3.733, 5.299, 16.814], [6.765, 2.209, 21.215], [10.841, 2.942, 17.947], [8.648, 7.857, 20.122], [4.796, 3.829, 23.691], [4.796, 7.607, 25.078], [7.792, 0.184, 19.402], [4.913, 5.266, 19.575], [8.296, 2.359, 25.079], [8.28, 0.937, 21.339], [3.082, 4.085, 19.883], [4.796, 9.079, 23.691], [2.966, 0.215, 21.834], [0.784, 0.819, 17.951], [4.777, 6.456, 21.361], [10.048, 10.194, 23.978], [1.3, 9.081, 23.692], [3.046, 4.944, 23.978], [8.295, 3.831, 23.689], [4.356, 2.839, 20.708], [4.732, -0.172, 19.934], [5.998, 7.341, 17.462], [0.979, 8.193, 20.359], [8.911, 4.812, 17.06], [10.046, 1.062, 25.451], [1.295, 6.355, 23.494], [9.511, 9.5, 14.467], [3.249, 3.055, 18.169], [4.229, 8.906, 12.127], [6.299, 4.63, 17.314], [6.501, 7.539, 21.56], [2.776, 5.574, 13.885], [1.994, 8.766, 16.55], [3.733, 8.072, 16.179], [7.596, 4.511, 14.015], [10.01, 1.731, 14.937], [6.455, 3.776, 19.805], [9.53, 3.112, 16.471], [4.522, 10.237, 14.353], [7.072, -0.144, 16.398], [7.779, 2.39, 16.085], [6.616, -0.252, 21.841], [9.398, 0.952, 17.174], [1.092, 5.817, 14.935], [5.805, 2.176, 18.099], [8.517, 0.487, 15.019], [2.907, 1.002, 14.724], [1.511, 0.458, 19.752], [2.2, 0.393, 16.713], [7.437, 6.104, 16.808], [6.543, 8.918, 19.99], [2.829, 8.619, 18.358], [8.629, 7.337, 17.496], [2.218, 2.149, 13.206], [10.314, 4.108, 15.03], [3.8, 6.366, 11.544], [9.024, 3.138, 13.398], [7.867, 1.254, 13.565], [4.555, 3.607, 16.958], [10.086, 0.027, 21.862], [7.424, 1.295, 17.831], [5.785, 8.719, 15.508], [2.606, 6.058, 19.472]]}, "notes_on_the_results": {"known_limit": "Where our DFT code holds a lanthanide's 4f shell in the core, it uses pslibrary's PAW files with an added f projector. That projector was set by agreement with VASP, so a repeat in VASP isn't wholly independent. "}, "run_times": ["melt and quench of 2 cells with the learned potential PET-MAD, 64 runs (180 atoms): 2,581 to 5,042 s each on 4 vCPUs (AMD EPYC, Intel Xeon).", "r²SCAN relaxation in our DFT code, 128 runs (180 atoms): 157 to 736 s each on 16 vCPUs (AMD EPYC, Intel Xeon).", "HSE06 single point in our DFT code, 4 runs (180 atoms): 952 to 1,019 s each on 16 vCPUs (AMD EPYC)."]}